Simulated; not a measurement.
{"formula": "Al2SbAs", "space_group": "P-4m2", "property": "Bader charges", "method": {"name": "r²SCAN+rVV10, with Bader's analysis of the density", "program": "our DFT code", "known_error": "In our tests on over 100 crystals, our DFT code's and VASP's mean charges of an element differed by 0.01 e in the median, and by about 0.3 e at most, in perchlorates, where our DFT code's match a calculation with all the electrons."}, "notes": ["A Bader charge is not an oxidation state: in a salt it's usually smaller, and in an alloy it also counts how the atoms share the space.", "Our own script averages the atoms' charges, and gives any maximum of the density on a bond between two like atoms of a non-metal or metalloid to those atoms.", "The values leave out spin–orbit coupling.", "The remaining notes are on the crystal's structure and ground state.", "Without spin–orbit coupling, a narrow gap in r²SCAN+rVV10 of a compound of Sb, Te, Hg or Tl can be too wide as well as too narrow.", "With spin–orbit coupling a gap in r²SCAN+rVV10 is usually too narrow, so it needn't be nearer the real one than the gap without."], "values": {"mean_charges_e": {"Al": 1.95, "Sb": -1.88, "As": -2.03}, "mean_basin_volumes_Å3": {"Al": 8.6, "Sb": 46.1, "As": 39.9}}, "structure": {"cell": {"a": 4.177, "c": 5.92}, "sites": [["Al", "2g", 0, 0.5, 0.2692], ["Sb", "1a", 0, 0, 0], ["As", "1c", 0.5, 0.5, 0.5]], "relaxed_in": "r²SCAN+rVV10", "starting_structure": "an ordered model of a disordered alloy, made by putting other elements into a structure from the Materials Project or the Crystallography Open Database and relaxing it with the learned potential PET-OMat"}, "ground_state": {"method": "r²SCAN+rVV10", "program": "our DFT code", "energy_above_hull_meV_per_atom": 37, "magnetic_order": "none"}, "run_times": {"this_property": ["Our DFT code, r²SCAN+rVV10 single point with Bader charges (4 atoms, 392 k-points): 8 s on 4 vCPUs (AMD EPYC)."]}}